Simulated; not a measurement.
{"formula": "Pb3Ho2Sn3S12", "space_group": "Pmc2_1", "property": "band gap", "method": {"name": "HSE06, without phonons or spin–orbit coupling, but for the values that name the coupling", "program": "our DFT code", "known_error": "In our tests on six semiconductors with 4f electrons in the core, HSE06's gap was narrower than the measured one, mostly an edge of absorption, by 0.35 eV on average and by up to 0.6."}, "notes": ["Real 4f levels can lie within the gap, and absorb light below it.", "Coordinates of k are in the reciprocal axes of the conventional cell.", "The remaining notes are on the crystal's structure and ground state.", "Ho is calculated as trivalent, with its 4f electrons held in the core, so their moment and levels are left out. Its PAW file is pslibrary's, regenerated with an added f projector that was set by agreement with VASP.", "The ground state's values with spin–orbit coupling are our DFT code's without it, plus the changes that VASP finds in r²SCAN, since our DFT code can't add it with our PAW files that hold 4f electrons in the core."], "structure": {"cell": {"a": 3.909, "b": 20.335, "c": 11.601}, "sites": [["Pb", "2a", 0, 0.0839, 0], ["Pb", "2a", 0, 0.2621, 0.1929], ["Pb", "2a", 0, 0.378, 0.5593], ["Ho", "2a", 0, 0.1069, 0.6182], ["Ho", "2a", 0, 0.4117, 0.933], ["Sn", "2b", 0.5, 0.0899, 0.3117], ["Sn", "2b", 0.5, 0.2495, 0.792], ["Sn", "2b", 0.5, 0.4294, 0.2814], ["S", "2a", 0, 0.0184, 0.2286], ["S", "2a", 0, 0.1597, 0.393], ["S", "2a", 0, 0.2434, 0.6406], ["S", "2a", 0, 0.2612, 0.936], ["S", "2a", 0, 0.4961, 0.2277], ["S", "2b", 0.5, 0.033, 0.5057], ["S", "2b", 0.5, 0.1252, 0.783], ["S", "2b", 0.5, 0.1585, 0.1302], ["S", "2b", 0.5, 0.3255, 0.3868], ["S", "2b", 0.5, 0.3634, 0.0938], ["S", "2b", 0.5, 0.3726, 0.7713], ["S", "2b", 0.5, 0.4915, 0.4709]], "relaxed_in": "r²SCAN", "starting_structure": "a calculated one from the Materials Project"}, "values": {"band_gap_eV": 1.39, "gap_type": "indirect, but nearly direct", "valence_top_at": "zone-boundary point k = (0, 0.5, 0)", "conduction_bottom_at": "Γ", "least_direct_gap_eV": 1.41, "least_direct_gap_at": "Γ", "band_gap_with_spin_orbit_eV": 1.36, "least_direct_gap_with_spin_orbit_eV": 1.38}, "ground_state": {"method": "r²SCAN", "program": "our DFT code", "energy_above_hull_meV_per_atom": 8, "band_gap_eV": 1.0, "band_gap_with_spin_orbit_eV": 0.97, "magnetic_order_without_4f_moments": "none"}, "notes_on_the_results": {"notes": ["At their nearest, the two edges' k-points lie 0.15 Å⁻¹ apart.", "The gap with spin–orbit coupling is HSE06's, less the 0.03 eV that the coupling takes from the gap in VASP's r²SCAN on this structure. That is only an estimate. The least direct gap with it is estimated in the same way. The coupling can't be added in our DFT code, since our PAW files with 4f electrons in the core are only scalar-relativistic."]}, "run_times": {"this_property": ["Our DFT code, HSE06 single point with band energies (40 atoms, 6 k-points, bands at 7 k-points): 7.7 min on 32 vCPUs (AMD EPYC)."]}}